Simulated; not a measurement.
{"formula": "LaBSe3", "space_group": "P2_1/c", "property": "relaxed structure and formation energy", "method": {"name": "r²SCAN", "program": "dft", "known_error": "On compounds other than oxides and halides in our tests, it missed measured formation enthalpies by 0.06 eV per atom and volumes by 1.6% on average. Its competing phases and elements may have used any of our builds. Put on one zero, their energies agreed within 0.13 meV per atom in nine of ten, but about one magnetic run in fifty ended in another state."}, "notes": ["A learned potential took the relaxation's first steps, and DFT finished it. No distortion of lower symmetry was looked for, except any that an order of spins or orbitals brings, so the crystal may be unstable against one.", "The hull is built from a list of measured and predicted phases of these elements, in the same method. Most of those were relaxed by a learned potential and then loosely by DFT, which in a few left the potential's cell as it was.", "A label such as Se1 counts that element's sites, in the structure's order.", "Our list of phases has no other structure of this formula, so none was compared.", "The gap in r²SCAN is typically 20 to 30% too narrow, by our tests."], "structure": {"cell": {"a": 5.908, "b": 8.175, "c": 11.075, "beta": 115.64}, "sites": [["La", "4e", 0.1705, 0.1111, 0.2334], ["B", "4e", 0.1172, 0.5602, 0.0546], ["Se", "4e", 0.0205, 0.2037, 0.9432], ["Se", "4e", 0.3095, 0.023, 0.7495], ["Se", "4e", 0.3785, 0.6279, 0.9856]], "relaxed_in": "r²SCAN", "before_relaxation": {"source": "a calculated one from the Alexandria database", "space_group": "P2_1/c", "cell": {"a": 5.921, "b": 8.192, "c": 11.087, "beta": 115.39}, "sites": [["La", "4e", 0.1711, 0.1102, 0.2352], ["B", "4e", 0.1164, 0.5599, 0.0547], ["Se", "4e", 0.0219, 0.2027, 0.9444], ["Se", "4e", 0.3081, 0.0235, 0.7495], ["Se", "4e", 0.3775, 0.63, 0.986]]}}, "values": {"formation_energy_eV_per_atom": -1.208, "energy_above_hull_meV_per_atom": 99, "cohesive_energy_eV_per_atom": 4.75, "band_gap_eV": 1.26, "gap_is_direct": false, "least_direct_gap_eV": 1.54, "density_g_per_cm3": 5.33, "volume_Å3_per_atom": 24.11, "magnetic_order": "none", "dimensions_of_bonding": 3, "is_polar": false, "nearest_neighbours_Å": {"B–B": 1.7, "B–Se": 2.07, "La–Se": 3.04}, "neighbours": {"La": "9 Se (8 at 3.04 to 3.20 and 1 at 3.76 Å) and 1 B at 3.47 Å [3 more B at 3.85 to 3.96 Å]", "B": "1 B at 1.70 Å and 3 Se (2 at 2.07 and 1 at 2.10 Å)", "Se1": "1 B at 2.10 Å and 3 La (1 at 3.04, 1 at 3.13 and 1 at 3.20 Å)", "Se2": "1 B at 2.07 Å and 3 La (1 at 3.09, 1 at 3.12 and 1 at 3.19 Å)", "Se3": "1 B at 2.07 Å, 1 Se at 2.48 Å (B–Se–Se 102°) and 3 La (1 at 3.10, 1 at 3.19 and 1 at 3.76 Å)"}, "lowest_mixture_of_other_formulas": [{"formula": "LaSe2", "space_group": "P2_1/c", "share_of_atoms": 0.6, "formation_energy_eV_per_atom": -2.02, "structure_is_from": "the Materials Project"}, {"formula": "BSe", "space_group": "C2/m", "share_of_atoms": 0.4, "formation_energy_eV_per_atom": -0.238, "structure_is_from": "our own calculations"}], "energy_above_that_mixture_meV_per_atom": 99}, "notes_on_the_results": {"notes": ["Through its 9 Se, La shares faces with 2 La, edges with 2 La and 3 B, and corners with 8 La and 3 B. Through its 3 Se, B shares edges with 3 La, and corners with 3 La.", "The formation energy is relative to double hcp La, α-rhombohedral B and trigonal Se.", "No moments survive from a start with parallel spins.", "The band gap is indirect, from Γ to the zone-boundary point k = (0.5, 0.5, −0.5). The least direct gap lies at Γ. Here k is in the reciprocal axes of the conventional cell."]}, "run_times": {"relaxation_and_ground_state": ["The learned potential PET-MAD, first guess at the structure, which DFT may not use (20 atoms): 12 s on 4 vCPUs (AMD EPYC).", "r²SCAN single point (20 atoms, 24 k-points, spin-polarised): 36 s on 4 vCPUs (AMD EPYC).", "r²SCAN single point (20 atoms, 90 k-points): 12 s on 16 vCPUs (AMD EPYC).", "r²SCAN relaxation (20 atoms, 24 k-points, 7 steps): 16 s on 16 vCPUs (AMD EPYC).", "r²SCAN single point with band energies, 2 runs (20 atoms, 24 k-points): 10 s (bands at 20 k-points) and 15 s (bands at 55 k-points) on 16 vCPUs (AMD EPYC).", "Together these used 17 vCPU-minutes."]}}